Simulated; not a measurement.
{"formula": "La6WO12", "space_group": "R-3", "property": "electric field gradients and quadrupole couplings", "method": {"name": "r²SCAN", "program": "dft", "known_error": "In our tests on 74 crystals, 83 quadrupole couplings of various elements lay typically 10% from the measured ones, and within 25% four times in five, though small ones can be far off."}, "notes": ["The gradients are for atoms at rest. Vzz is the tensor's principal value of largest size. A coupling is the size of eQVzz/h, for the isotope's tabulated quadrupole moment Q (Stone, IAEA, INDC(NDS)-0833, 2021). A site's number counts its element's sites in the structure's order.", "Spin–orbit coupling is left out, which can move the gradients at and beside W. In our tests it moved some heavy elements' by next to nothing, and Bi's in Bi₂Se₃ by over half.", "We haven't compared a gradient at W with measurement, so the known error doesn't cover it.", "The remaining notes are on the crystal's structure and ground state.", "In a wide-gap oxide of Ti, V, Nb, Ta, Mo or W, the gap in r²SCAN is typically 0 to 15% below the measured edge of absorption, by our tests."], "caution": "Some of these results are doubtful; see the notes after them.", "structure": {"cell": {"a": 10.306, "c": 9.936}, "sites": [["La", "18f", 0.0477, 0.2561, 0.6487], ["W", "3a", 0, 0, 0], ["O", "18f", 0.0372, 0.2276, 0.4045], ["O", "18f", 0.0399, 0.175, 0.8937]], "relaxed_in": "r²SCAN", "starting_structure": "a calculated one from the Alexandria database"}, "values": {"sites": {"La": {"Vzz_1e21_V_per_m2": -19.9, "asymmetry": 0.55, "Vzz_axis": "towards a neighbouring O", "isotope": "139La", "quadrupole_coupling_size_MHz": 99.2, "highest_NQR_line_MHz": 20.6}, "W": {"Vzz_1e21_V_per_m2": 15.1, "asymmetry": 0.0}, "O1": {"Vzz_1e21_V_per_m2": 1.91, "asymmetry": 0.84, "isotope": "17O", "quadrupole_coupling_size_MHz": 1.18, "highest_NQR_line_MHz": 0.321}, "O2": {"Vzz_1e21_V_per_m2": 1.36, "asymmetry": 0.26, "isotope": "17O", "quadrupole_coupling_size_MHz": 0.842, "highest_NQR_line_MHz": 0.249}}}, "ground_state": {"method": "r²SCAN", "program": "dft", "energy_above_hull_meV_per_atom": 0, "magnetic_order": "none"}, "notes_on_the_results": {"notes": ["Where the asymmetry is near 1, Vzz's sign and axis say little."]}, "run_times": {"this_property": ["r²SCAN single point with electric field gradients (19 atoms, 162 k-points): 4 s on 16 vCPUs (AMD EPYC)."]}}